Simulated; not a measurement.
{"material": "amorphous SiO₂/largely crystalline HfO₂ with an oxide layer of 50% Ca and 50% Zr", "family": "dipole layers between amorphous silica and largely crystalline hafnia", "design": {"dopant": "Zr", "codopant": "Ca", "share": 50}, "added_cations_1e14_per_cm2": {"Ca": 3.63, "Zr": 3.63}, "method": "Learned potentials made this structure. NEP89 quenched the two films, and PET-MAD relaxed them, and then, with every mass set to 25 u, melted the middle of the stack at 5000 K, held it at 3200 K for 4.5 ps, cooled it to 1400 K in 9 ps and then to 100 K, and relaxed it. r²SCAN at 500 eV (PAW, Γ point, dipole correction) then relaxed it for up to 12 steps, towards 0.12 eV/Å. Atoms tagged 0 stayed where the potentials put them, and those tagged 2 moved as one body. The undoped stacks' and crystalline oxides' values were calculated beforehand in the DFT code, with the same PAW files. A threshold shift is the vacuum step of a blank, which is the same stack with a layer of HfO₂, less this stack's.", "check_against_measurements": "This method missed its check: for six elements, differences between mean shifts were 0.32 V off, where 0.25 was allowed and predicting no change gives 0.44. That supports a large change's direction, and not its size. The other quantities are unchecked. No measured shift was compared for Ca. No measured shift was compared for Zr.", "limits": "There is no silicon channel, gate metal or fixed charge, and the layer was put at the interface by hand. The potentials have no explicit long-range electrostatics. PET-MAD's energies favour large dipoles more than r²SCAN's do, so it probably exaggerates differences between layers. The slab's free faces can set its gap. The melt's height is fixed by an assumed volume for each oxide, which the added thickness mostly repeats.", "note": "This is one small glass. Its step scatters from glass to glass by 0.6 to 1.2 V, depending on the layer, so only the mean of many is a prediction. A state's shares are as the DFT code divides it among the atoms, and another division would give other shares.", "zero_of_the_shifts": "The blank only adds HfO₂ to HfO₂, which should shift nothing, yet its vacuum step lies 0.26 ± 0.05 V from that of the stack with no layer, for an unknown cause. So the zero of these shifts is unsure by about that much, and those from the blank were mostly more negative than the measured ones.", "threshold_shift_of_all_cells_V": {"mean": -0.482, "standard_error": 0.075, "cells": 127, "mean_from_the_stack_with_no_layer": -0.213}, "r2SCAN": {"vacuum_step_hafnia_less_silica_eV": -1.538, "slab_gap_eV": 3.743, "highest_filled_state_shares": {"O": 0.94, "Si": 0.04, "Hf": 0.0, "Ca": 0.01, "Zr": 0.0}, "lowest_empty_state_shares": {"O": 0.38, "Si": 0.0, "Hf": 0.44, "Ca": 0.0, "Zr": 0.18}, "threshold_shift_V": 0.54, "largest_force_left_eV_per_angstrom": 0.035, "dopants": {"Ca": {"effective_coordination_number": 4.23, "oxygen_bond_angstrom": 2.288, "share_of_its_oxygens_on_Si": 0.71, "share_of_its_oxygens_on_Hf": 0.29}, "Zr": {"effective_coordination_number": 5.43, "oxygen_bond_angstrom": 2.086, "share_of_its_oxygens_on_Si": 0.32, "share_of_its_oxygens_on_Hf": 0.79}}, "Si_O_Si_bridges": 41, "oxygens_on_one_Si": 14, "O_O_bonds": 0}, "structure_from_the_learned_potentials": {"cell_angstrom": [10.5, 10.5, 29.0], "elements": "O O Si Si Si Si O Si O O O Si O O O O O O O O Si Si Si Si O O O O O O O Si O O O O O O Si O Si O O O Si Si Si Si O O Si Si Si O O O Si O O O O O O Si Si Si O O O O O O Hf O O O Hf O Hf O O Hf Hf O Hf O O O O Hf O Hf Hf O O O O O O O O O O O O O O O O Hf O O Hf Hf O Hf O O O O Hf Hf Hf O Hf Hf Hf Hf O O O O O O Hf O O O O Hf Hf O O Hf Ca O Zr Ca O O Ca O O O O O O O O Zr Zr Zr Ca O", "tags": "01000011111001110101001001000010001001101101101111101111101100010011000011211122222122212221112211222121211111121222211212121221121122211211212111111111111111111111", "positions_angstrom": [[1.488, 1.186, 6.984], [3.939, 1.661, 9.805], [5.208, 3.607, 6.329], [2.001, 6.512, 8.549], [0.108, 1.765, 7.679], [2.524, 10.424, 6.759], [10.19, 0.877, 11.85], [0.385, 2.16, 15.311], [7.508, 7.432, 15.252], [1.954, 0.075, 10.856], [6.771, 4.433, 10.167], [10.142, 4.735, 7.979], [2.964, 9.984, 8.277], [7.552, 9.397, 11.048], [4.377, 9.668, 10.415], [6.475, 9.069, 13.473], [0.076, 7.246, 5.185], [8.879, 7.391, 9.987], [6.92, 10.474, 6.197], [5.901, 7.192, 11.583], [5.449, 0.636, 6.531], [6.545, 5.991, 6.47], [3.726, 3.008, 10.711], [3.738, 6.014, 6.193], [5.057, 3.62, 7.945], [3.835, 2.093, 14.598], [7.717, 6.801, 5.714], [5.443, 2.107, 5.852], [2.614, 6.814, 5.361], [1.752, 9.341, 5.827], [2.294, 7.084, 10.013], [5.653, 4.68, 9.008], [9.348, 0.839, 7.17], [1.266, 7.563, 7.553], [10.065, 9.647, 9.916], [9.539, 5.99, 7.158], [3.376, 6.123, 7.778], [4.702, 2.833, 12.107], [8.309, 4.144, 10.507], [9.103, 8.836, 6.3], [6.944, 8.196, 12.154], [0.302, 1.568, 9.299], [10.342, 3.314, 7.198], [0.525, 3.173, 14.084], [4.75, 1.708, 13.323], [9.23, 7.217, 6.114], [3.255, 9.924, 11.599], [6.711, 8.818, 15.093], [2.529, 5.935, 12.505], [9.116, 4.293, 9.122], [0.402, 0.415, 10.507], [4.172, 0.146, 9.156], [2.011, 7.143, 11.625], [8.453, 2.777, 11.27], [8.391, 7.51, 12.552], [0.377, 7.165, 11.797], [9.347, 6.822, 11.456], [7.96, 9.428, 8.394], [2.237, 3.232, 11.116], [9.131, 5.209, 11.492], [6.523, 4.466, 5.903], [3.907, 4.44, 5.766], [3.986, 0.092, 6.011], [8.594, 8.989, 9.806], [1.427, 7.761, 5.937], [8.323, 10.082, 6.968], [4.371, 4.463, 10.092], [2.702, 8.524, 12.189], [5.176, 6.732, 6.003], [1.083, 5.178, 8.589], [6.45, 5.825, 8.121], [5.37, 0.556, 8.15], [2.392, 9.732, 18.636], [5.799, 6.107, 20.038], [7.529, 4.312, 21.993], [3.899, 3.029, 17.687], [0.491, 6.464, 19.675], [7.644, 0.534, 17.993], [7.53, 8.093, 23.372], [0.535, 6.847, 21.79], [4.03, 4.318, 22.002], [5.78, 5.429, 22.276], [4.028, 8.096, 23.377], [2.333, 5.595, 20.173], [5.78, 0.185, 22.284], [0.53, 4.317, 22.002], [9.279, 1.547, 23.764], [9.223, 5.524, 20.227], [2.279, 1.552, 23.772], [4.029, 2.848, 23.396], [5.78, 1.549, 23.762], [0.491, 1.725, 19.733], [9.153, 6.941, 16.068], [7.681, 10.079, 15.52], [2.28, 9.244, 23.809], [2.28, 3.997, 23.815], [0.502, 5.107, 18.141], [2.262, 0.445, 20.245], [9.276, 3.993, 23.814], [0.532, 9.571, 21.992], [4.022, 1.599, 21.809], [1.861, 7.888, 19.142], [2.278, 6.802, 23.755], [5.776, 2.996, 19.847], [7.528, 1.595, 21.807], [8.266, 5.922, 17.806], [9.39, 2.829, 19.133], [7.245, 8.527, 18.593], [2.082, 2.934, 19.447], [7.693, 6.769, 19.578], [0.497, 0.179, 18.422], [4.018, 6.847, 21.791], [2.376, 4.394, 17.594], [0.532, 8.094, 23.377], [5.782, 9.24, 23.804], [2.28, 0.19, 22.29], [7.53, 9.567, 21.986], [4.3, 8.637, 18.832], [4.024, 0.346, 12.702], [4.028, 9.572, 21.992], [5.753, 9.898, 18.079], [0.53, 2.848, 23.396], [7.409, 1.91, 19.582], [9.281, 6.797, 23.744], [4.008, 2.135, 19.688], [9.28, 5.428, 22.276], [2.279, 5.434, 22.281], [3.932, 6.825, 19.625], [5.962, 0.382, 19.997], [5.783, 3.994, 23.815], [9.624, 5.059, 15.738], [9.513, 7.975, 19.65], [5.778, 6.8, 23.742], [0.531, 1.599, 21.809], [7.53, 2.846, 23.392], [5.484, 0.865, 16.541], [9.175, 0.445, 20.191], [9.278, 9.238, 23.802], [2.567, 8.021, 15.21], [9.095, 4.041, 17.411], [9.281, 0.184, 22.285], [3.966, 0.6, 18.404], [7.528, 6.841, 21.788], [3.966, 6.827, 15.893], [0.265, 3.066, 11.895], [6.319, 1.622, 13.893], [7.27, 1.517, 15.981], [1.052, 5.465, 14.243], [10.47, 7.539, 14.689], [2.446, 10.17, 16.671], [7.977, 0.906, 12.283], [7.336, 3.036, 17.438], [0.555, 0.57, 14.949], [5.45, 8.666, 16.166], [10.112, 8.591, 16.998], [1.521, 2.594, 16.505], [4.96, 6.077, 14.542], [9.374, 2.316, 16.034], [2.514, 5.272, 15.864], [0.967, 9.134, 15.44], [3.452, 1.496, 16.429], [9.161, 9.619, 18.567], [4.775, 5.494, 12.43], [3.837, 5.914, 17.872]]}, "structure_after_r2SCAN": {"cell_angstrom": [10.5, 10.5, 29.0], "elements": "O O Si Si Si Si O Si O O O Si O O O O O O O O Si Si Si Si O O O O O O O Si O O O O O O Si O Si O O O Si Si Si Si O O Si Si Si O O O Si O O O O O O Si Si Si O O O O O O Hf O O O Hf O Hf O O Hf Hf O Hf O O O O Hf O Hf Hf O O O O O O O O O O O O O O O O Hf O O Hf Hf O Hf O O O O Hf Hf Hf O Hf Hf Hf Hf O O O O O O Hf O O O O Hf Hf O O Hf Ca O Zr Ca O O Ca O O O O O O O O Zr Zr Zr Ca O", "tags": "01000011111001110101001001000010001001101101101111101111101100010011000011211122222122212221112211222121211111121222211212121221121122211211212111111111111111111111", "positions_angstrom": [[1.488, 1.186, 6.984], [3.926, 1.678, 9.765], [5.208, 3.607, 6.329], [2.001, 6.512, 8.549], [0.108, 1.765, 7.679], [2.524, 10.424, 6.759], [10.144, 0.845, 11.817], [0.235, 2.374, 15.197], [7.383, 7.652, 15.156], [1.939, 0.133, 10.83], [6.752, 4.432, 10.175], [10.142, 4.735, 7.979], [2.964, 9.984, 8.277], [7.572, 9.422, 10.998], [4.367, 9.695, 10.436], [6.421, 9.216, 13.324], [0.076, 7.246, 5.185], [8.863, 7.381, 9.96], [6.92, 10.474, 6.197], [5.854, 7.25, 11.502], [5.449, 0.636, 6.531], [6.545, 5.991, 6.47], [3.684, 3.054, 10.619], [3.738, 6.014, 6.193], [5.057, 3.62, 7.945], [3.709, 2.284, 14.446], [7.717, 6.801, 5.714], [5.443, 2.107, 5.852], [2.614, 6.814, 5.361], [1.752, 9.341, 5.827], [2.274, 7.128, 9.995], [5.653, 4.68, 9.008], [9.348, 0.839, 7.17], [1.266, 7.563, 7.553], [10.102, 9.607, 9.876], [9.539, 5.99, 7.158], [3.376, 6.123, 7.778], [4.645, 2.902, 12.007], [8.29, 4.141, 10.507], [9.103, 8.836, 6.3], [6.902, 8.248, 12.075], [0.268, 1.572, 9.299], [10.342, 3.314, 7.198], [0.401, 3.36, 13.954], [4.666, 1.816, 13.236], [9.23, 7.217, 6.114], [3.219, 9.969, 11.585], [6.589, 9.032, 14.963], [2.507, 5.984, 12.465], [9.119, 4.302, 9.135], [0.378, 0.402, 10.481], [4.172, 0.146, 9.156], [1.972, 7.189, 11.596], [8.426, 2.769, 11.261], [8.32, 7.52, 12.513], [0.333, 7.163, 11.785], [9.297, 6.826, 11.439], [7.96, 9.428, 8.394], [2.19, 3.287, 10.985], [9.082, 5.216, 11.501], [6.523, 4.466, 5.903], [3.907, 4.44, 5.766], [3.986, 0.092, 6.011], [8.616, 8.983, 9.781], [1.427, 7.761, 5.937], [8.323, 10.082, 6.968], [4.341, 4.518, 10.042], [2.626, 8.584, 12.165], [5.176, 6.732, 6.003], [1.083, 5.178, 8.589], [6.45, 5.825, 8.121], [5.37, 0.556, 8.15], [2.224, 9.983, 18.449], [5.641, 6.387, 19.868], [7.372, 4.594, 21.806], [3.758, 3.28, 17.525], [0.33, 6.736, 19.491], [7.497, 0.78, 17.825], [7.372, 8.375, 23.185], [0.377, 7.128, 21.604], [3.872, 4.599, 21.816], [5.622, 5.71, 22.089], [3.87, 8.378, 23.191], [2.171, 5.856, 19.982], [5.622, 0.466, 22.098], [0.372, 4.598, 21.815], [9.122, 1.829, 23.578], [9.066, 5.798, 20.044], [2.121, 1.834, 23.585], [3.872, 3.13, 23.209], [5.622, 1.831, 23.575], [0.353, 1.985, 19.55], [9.05, 7.168, 15.917], [7.552, 10.305, 15.372], [2.122, 9.526, 23.622], [2.122, 4.278, 23.628], [0.343, 5.371, 17.967], [2.101, 0.687, 20.063], [9.118, 4.274, 23.627], [0.375, 9.852, 21.805], [3.864, 1.88, 21.622], [1.717, 8.136, 18.954], [2.12, 7.083, 23.569], [5.639, 3.267, 19.677], [7.37, 1.876, 21.62], [8.099, 6.165, 17.639], [9.258, 3.103, 18.988], [7.088, 8.791, 18.422], [1.947, 3.183, 19.289], [7.53, 7.041, 19.392], [0.342, 0.448, 18.235], [3.86, 7.128, 21.605], [2.246, 4.65, 17.486], [0.374, 8.376, 23.19], [5.624, 9.522, 23.617], [2.122, 0.472, 22.103], [7.372, 9.849, 21.799], [4.142, 8.899, 18.662], [3.963, 0.415, 12.687], [3.87, 9.853, 21.806], [5.592, 10.147, 17.904], [0.372, 3.129, 23.21], [7.273, 2.189, 19.382], [9.123, 7.079, 23.557], [3.898, 2.368, 19.512], [9.122, 5.71, 22.089], [2.122, 5.716, 22.094], [3.77, 7.098, 19.45], [5.77, 0.682, 19.808], [5.625, 4.276, 23.628], [9.493, 5.278, 15.586], [9.35, 8.246, 19.478], [5.62, 7.082, 23.556], [0.374, 1.881, 21.623], [7.372, 3.127, 23.206], [5.344, 1.113, 16.402], [9.023, 0.706, 20.003], [9.121, 9.519, 23.615], [2.454, 8.239, 15.069], [8.95, 4.303, 17.268], [9.123, 0.466, 22.098], [3.788, 0.844, 18.219], [7.37, 7.122, 21.602], [3.832, 7.009, 15.736], [0.243, 3.051, 11.788], [6.223, 1.768, 13.811], [7.138, 1.751, 15.845], [0.893, 5.608, 14.099], [10.347, 7.755, 14.531], [2.289, 10.408, 16.492], [7.942, 0.901, 12.296], [7.203, 3.268, 17.329], [0.392, 0.794, 14.815], [5.311, 8.912, 16.002], [10.004, 8.816, 16.841], [1.361, 2.816, 16.386], [4.886, 6.256, 14.438], [9.225, 2.548, 15.899], [2.368, 5.485, 15.734], [0.852, 9.346, 15.248], [3.292, 1.741, 16.286], [9.021, 9.876, 18.378], [4.735, 5.546, 12.362], [3.71, 6.156, 17.722]]}, "run_times": ["melt and quench of 2 cells with the learned potential PET-MAD, 64 runs (164 atoms): 1,963 to 5,732 s each on 4 vCPUs (AMD EPYC, Intel Xeon).", "r²SCAN relaxation, 127 runs (164 atoms): 104 to 916 s each on 16 vCPUs (AMD EPYC, Intel Xeon).", "HSE06 single point, 4 runs (164 atoms): 477 to 692 s each on 16 vCPUs (AMD EPYC, Intel Xeon)."]}